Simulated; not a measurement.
{"formula": "Ag2CdSiTe2Se2", "space_group": "C2", "property": "large polarons", "method": {"name": "r²SCAN+rVV10, by Fröhlich's model and Feynman's solution of it, from the band masses, the Born charges and the vibrations at Γ, with the response to a field in r²SCAN", "program": "dft", "known_error": "In our tests on six simple semiconductors and halides, the electrons' coupling lay within 20% of the value that follows from measurements in five (listed by Devreese, arXiv:cond-mat/0004497) and was half of it in CuCl (whose measured phonon we took from memory), and holes, edges of d or f bands and compounds of Pb, Bi or Po weren't tested."}, "notes": ["Spin–orbit coupling is left out. Where an edge is made of the levels of Te or Se, other than s levels, it can change that carrier's mass severalfold, and the other values change with the mass.", "Masses are in electron masses, at the polar phonons' energy from each band edge, and α is the Fröhlich coupling. The model leaves out short-range forces, which can trap a carrier whatever its α.", "Here k is in the reciprocal vectors of the cell that is given.", "The remaining notes are on the crystal's structure and ground state.", "r²SCAN+rVV10 puts Cu's and Ag's filled d levels too high, so such a compound's gap is typically 0.6 to 1.1 eV too narrow, and can close.", "With spin–orbit coupling a gap in r²SCAN+rVV10 is usually too narrow, so it needn't be nearer the real one than the gap without."], "caution": "Some of these results are doubtful; see the notes after them.", "values": {"electron_frohlich_coupling": 0.277, "electron_polaron_binding_meV": 5.7, "electron_polaron_mass_m_e": 0.12, "hole_frohlich_coupling": null, "hole_polaron_binding_meV": null, "hole_polaron_mass_m_e": null, "mean_longitudinal_polar_phonon_meV": 20}, "structure": {"cell": {"a": 13.541, "b": 6.044, "c": 6.004, "beta": 114.75}, "sites": [["Ag", "4c", 0.2487, 0, 0.2842], ["Cd", "2a", 0, 0.533, 0], ["Si", "2b", 0, 0.051, 0.5], ["Te", "4c", 0.1277, 0.8039, 0.8387], ["Se", "4c", 0.1102, 0.253, 0.3738]], "relaxed_in": "r²SCAN+rVV10", "starting_structure": "a calculated one from the Open Quantum Materials Database"}, "ground_state": {"method": "r²SCAN+rVV10", "program": "dft", "energy_above_hull_meV_per_atom": 60, "magnetic_order": "none"}, "notes_on_the_results": {"notes": ["ε∞ is 8.24 and ε₀ is 11.0, and 1/ε∞ − 1/ε₀, as a mean over directions, is 0.0304. The longitudinal polar modes that screen most lie between 14 and 46 meV. One mean stands for them only roughly.", "Electrons, at Γ: the conductivity mass is 0.11, and α uses ⟨√m⟩² = 0.11. Summed over the polar modes, α is 0.28, and with a mean phonon of 20 meV the length √(ħ/2mω) is 40.7 Å. The polaron is bound by 5.7 meV, and its mass is 0.12.", "Holes, at a point near k = (0, 0.46, 0.48): the conductivity mass is 0.85, and α uses ⟨√m⟩² = 1.0. Summed over the polar modes, α is 0.80, and with a mean phonon of 20 meV the length √(ħ/2mω) is 13.5 Å. The polaron is bound by 16.6 meV, and its mass is 1.0. With the band's anisotropy, the coupling is taken to add to the polaron's mass as α = 1.00 would in a round band. By direction and band, the masses run from about 0.53 to 4.9 or more, so one mass stands for them only roughly. None of these numbers for the holes counts as a value, since in r²SCAN+rVV10 another valley at Γ, or a flat stretch of the band, lies within 0.05 eV of their edge, and the model leaves that out.", "With so narrow a calculated gap, ε∞ and a light band's mass can be far off, and the polarons' values with them."]}, "run_times": {"this_property": ["r²SCAN+rVV10 finite-difference Γ-point phonons with their ground state (8 atoms, 96 k-points): 8.3 min on 4 vCPUs (Intel Xeon).", "r²SCAN DFPT permittivity and Born charges with their ground state (8 atoms, 96 k-points, 320-point k-mesh for the density and further k-points of its own for the field's response): 3.1 min on 4 vCPUs (AMD EPYC 9R05).", "r²SCAN+rVV10 single point with band energies, 2 runs (8 atoms, 96 k-points): 14 s (bands at 105 k-points) and 31 s (bands at 393 k-points) on 16 vCPUs (AMD EPYC).", "r²SCAN+rVV10 single point with band energies, 3 runs (8 atoms, 96 k-points): from 15 s to 17 s (both of those: bands at 5 k-points) on 4 vCPUs (AMD EPYC), summing to 49 s.", "Together these used 61 vCPU-minutes."]}}